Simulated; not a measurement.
{"formula": "MoSi2", "space_group": "I4/mmm", "property": "relaxed structure and ground state", "method": {"name": "r²SCAN+D3", "program": "dft", "in_general": "The crystal is relaxed with density functional theory in a plane-wave PAW code, using r²SCAN+D3, with spin. That is r²SCAN, a meta-GGA functional, with the D3(BJ) correction for dispersion forces. DFT starts from a learned potential's guess (PET-MAD or PET-OMat) where that lies near the starting structure, and from the starting structure too where the guess goes far. A few collinear magnetic orders are tried wherever a moment survives, and the relaxation keeps the starting symmetry unless such an order lowers it. All this is at 0 K, for perfectly ordered crystals, without zero-point energy, spin–orbit coupling or a Hubbard U. D3 adds an attraction between pairs of atoms, whose strength goes by their elements and their numbers of neighbours. It is used with Becke–Johnson damping and without its three-body term. D4 has one, but its pair terms differ too, since they depend on charges and have other fitted numbers. In the binding between layers, chains or molecules, that difference outweighed the triples in about half of 38 crystals that we compared. For some elements the pairs' strength can change abruptly with the number of neighbours, which put steps of up to 75 meV per atom in the energies of their measured crystals as we scaled the cells. Such steps turned up with Cr, Mn, Fe, Co, Ni, Ge, Mo, Tc, Ru, Pd, In, Sn, W, Re, Tl and Pb, though seldom with some of them."}, "notes": ["The dispersion term of r²SCAN+D3 can change abruptly with an atom's number of neighbours. As we scaled measured crystals' cells, this put steps of up to 13 meV per atom in the energies of some with Mo. We didn't check this crystal or its elements' references for such a step. One could make its cell and energy wrong."], "values": {"volume_Å3_per_atom": 13.16, "density_g_per_cm3": 6.4, "formation_energy_eV_per_atom": -0.536, "band_gap_eV": 0.0, "magnetic_order": "none"}, "structure": {"cell": {"a": 3.184, "c": 7.786}, "sites": [["Mo", "2a", 0, 0, 0], ["Si", "4e", 0, 0, 0.3351]], "relaxed_in": "r²SCAN+D3", "starting_structure": "a measured one from the Crystallography Open Database", "before_relaxation": {"space_group": "I4/mmm", "cell": {"a": 3.2, "c": 7.861}, "sites": [["Mo", "2a", 0, 0, 0], ["Si", "4e", 0, 0, 0.333]]}}, "measured": ["Measured at an unlisted temperature: a = 3.200 Å and c = 7.861 Å (Zeitschrift für Physikalische Chemie (Leipzig) 128, 39, 1927; COD 1010282). Cells that old were often given in kX units, and so may be 0.2% too short. The relaxed volume is 1.9% smaller. In the measured cell, the relaxed fractional coordinates put every atom within 0.02 Å of its measured place."], "notes_on_the_results": {"notes": ["Relaxed MoSi₂: space group I4/mmm, 3 atoms in the primitive cell, 13.16 Å³ per atom, 6.40 g/cm³", "Neighbours: Mo has 10 Si (8 at 2.59 and 2 at 2.61 Å) and 4 Mo at 3.18 Å. Si has 5 Si (1 at 2.57 and 4 at 2.61 Å) and 5 Mo (4 at 2.59 and 1 at 2.61 Å).", "Formation energy: −0.536 eV per atom, from bcc Mo (space group Im-3m) and Si (space group Fd-3m).", "Magnetism: no moments. No lower state came from starting with parallel spins.", "Band gap (r²SCAN+D3): none, so it is a metal. Its electrons could fill whole bands, but these overlap the next by at least 1.02 eV. The density of states at the Fermi level, averaged over about 0.1 eV, is 0.07 per eV per atom."]}, "run_times": {"this_calculation": ["r²SCAN+D3 single point, 4 runs (3 atoms): from 2 s (864 k-points, light settings) to 6 s (864 k-points, spin-polarised, light settings) on 4 vCPUs (AMD EPYC), summing to 14 s.", "r²SCAN+D3 relaxation (3 atoms, 972 k-points, 5 steps): 8 s on 4 vCPUs (AMD EPYC).", "r²SCAN+D3 relaxation (3 atoms, 5,400 k-points, 5 steps): 9 s on 16 vCPUs (AMD EPYC).", "r²SCAN+D3 single point with band energies (3 atoms, 1,125 k-points, bands at 460 k-points): 4 s on 4 vCPUs (AMD EPYC).", "s-dftd3, D3 dispersion energies at several volumes (3 atoms): 1 s on 4 vCPUs (Intel Xeon).", "Together these used 4.2 vCPU-minutes."]}}